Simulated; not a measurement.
{"formula": "C5H5Ag2Cl2NS", "space_group": "P2_1/c", "property": "spin–orbit splittings at the band edges", "method": {"name": "r²SCAN with spin–orbit coupling", "program": "dft", "known_error": "In our tests on 11 semiconductors with no atom heavier than tellurium, r²SCAN's split-off energies were typically 5% under the measured ones (in Carrier and Wei, arXiv:cond-mat/0403409), while its gaps are usually too narrow, and its spin splittings have had only one test against measurement (Sakano et al., arXiv:1205.3005)."}, "notes": ["The bands, and so the gap, were made self-consistent with spin–orbit coupling, with no atom moved.", "The crystal has an inversion, which with time reversal keeps every level twofold, so no band's spins are split.", "Coordinates of k are in the reciprocal axes of the conventional cell.", "The remaining notes are on the crystal's structure and ground state.", "r²SCAN+rVV10 puts Cu's and Ag's filled d levels too high, so such a compound's gap is typically 0.6 to 1.1 eV too narrow, and can close."], "values": {"r²SCAN_gap_without_the_coupling_eV": 2.03, "r²SCAN_gap_with_the_coupling_eV": 2.02, "valence_top_at": "near k = (0.21, 0.42, −0.17)", "conduction_bottom_at": "Γ", "valence_spin_splitting_meV": 0, "valence_spin_splitting_coefficient_α_eV_Å": 0, "conduction_spin_splitting_meV": 0, "conduction_spin_splitting_coefficient_α_eV_Å": 0}, "structure": {"cell": {"a": 4.169, "b": 10.313, "c": 19.041, "beta": 91.55}, "sites": [["Ag", "4e", 0.212, 0.1479, 0.4797], ["Ag", "4e", 0.2488, 0.6334, 0.5402], ["C", "4e", 0.0069, 0.6271, 0.2454], ["C", "4e", 0.027, 0.1782, 0.1317], ["C", "4e", 0.1184, 0.102, 0.1903], ["C", "4e", 0.1878, 0.7188, 0.8578], ["C", "4e", 0.3083, 0.699, 0.7924], ["N", "4e", 0.2193, 0.7241, 0.2382], ["H", "4e", 0.0516, 0.073, 0.302], ["H", "4e", 0.2632, 0.6558, 0.9006], ["H", "4e", 0.2881, 0.0235, 0.1841], ["H", "4e", 0.319, 0.7419, 0.1904], ["H", "4e", 0.4818, 0.6241, 0.7813], ["S", "4e", 0.1828, 0.1433, 0.0506], ["Cl", "4e", 0.2969, 0.5387, 0.0832], ["Cl", "4e", 0.3195, 0.1459, 0.8679]], "relaxed_in": "r²SCAN+rVV10", "starting_structure": "a measured one from the Crystallography Open Database"}, "ground_state": {"method": "r²SCAN+rVV10", "program": "dft", "energy_above_hull_meV_per_atom": 170, "magnetic_order": "none"}, "notes_on_the_results": {"notes": ["Without the coupling, neither edge is a threefold level that lies clear of the other bands, so no split-off energy is given."]}, "run_times": {"this_property": ["r²SCAN single point, 2 runs (64 atoms): 9 s (12 k-points) and 19 s (48 k-points) on 16 vCPUs (AMD EPYC).", "r²SCAN single point with band energies, 3 runs (64 atoms, 12 k-points): from 8 s (bands at 17 k-points) to 26 s (bands at 39 k-points) on 16 vCPUs (AMD EPYC), summing to 55 s.", "r²SCAN+SOC single point with band energies (64 atoms, 12 k-points, with a search for the band edges over many further k-points): 36 s on 16 vCPUs (AMD EPYC).", "Together these used 32 vCPU-minutes."]}}